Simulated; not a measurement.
{"series": "A metal's adatom takes a ligand from the terrace and desorbs (the metal and its face: W on W(110); the atoms of that element that it already has: 1; its other ligands, which are O atoms: 0; the atoms of that element on the cell's terrace: 4)", "what_changes": "the element that it takes", "about": "These values are gathered from the members' own records, and the series may have further members that aren't given here. A pair of members is compared in the methods that have both. The methods disagree on it if two put it in opposite orders, each by more than any stated margin, and it's otherwise too close to tell if one is within that margin. Signs are counted likewise. A percentage is null where the mean size is within the margin. Agreement between methods doesn't show that they're right.", "quantities": [{"quantity": "the barrier to the ligand's uptake, from the lowest earlier minimum, in eV"}, {"quantity": "the reaction energy of the ligand's uptake, to the lowest adsorbed product found, in eV", "methods_and_checks": ["Plane-wave PAW DFT on slabs in the DFT code, with no zero-point terms. A learned potential proposed the structures, r²SCAN+rVV10 converged them, and any other method is a single point on those. This sort of step hasn't been checked against measurements. In a related check of 14 measured bonds of H, O, Cl and I atoms to metals, r²SCAN+rVV10 overbound by a mean 12% (28% in the four with a halogen), where RPBE erred by 5%. RPBE has no dispersion term, so can put a state that dispersion binds, as it does a large adsorbed molecule, far too high. The methods' agreement is therefore also counted without it."], "agreement": {"margin": 0.03, "all methods but RPBE": {"on_each_pair's_order": {"agree": 6, "disagree": 0, "too_close_to_tell": 4}}, "all methods": {"on_each_pair's_order": {"agree": 6, "disagree": 0, "too_close_to_tell": 4}}, "rev-vdW-DF2 against r²SCAN+rVV10": {"on_each_pair's_order": {"agree": 6, "disagree": 0, "too_close_to_tell": 4}, "mean_difference": -0.048, "mean_absolute_difference_as_percent_of_the_mean_size": 60.4}, "RPBE against r²SCAN+rVV10": {"on_each_pair's_order": {"agree": 7, "disagree": 0, "too_close_to_tell": 3}, "mean_difference": 0.036, "mean_absolute_difference_as_percent_of_the_mean_size": 105.7}}}, {"quantity": "the desorption energy of the lowest adsorbed product found, in eV", "methods_and_checks": ["Plane-wave PAW DFT on slabs in the DFT code, with no zero-point terms. A learned potential proposed the structures, r²SCAN+rVV10 converged them, and any other method is a single point on those. This sort of step hasn't been checked against measurements. In a related check of 14 measured bonds of H, O, Cl and I atoms to metals, r²SCAN+rVV10 overbound by a mean 12% (28% in the four with a halogen), where RPBE erred by 5%. RPBE has no dispersion term, so can put a state that dispersion binds, as it does a large adsorbed molecule, far too high. The methods' agreement is therefore also counted without it."], "agreement": {"margin": 0.03, "all methods but RPBE": {"on_each_pair's_order": {"agree": 9, "disagree": 0, "too_close_to_tell": 1}}, "all methods": {"on_each_pair's_order": {"agree": 9, "disagree": 1}}, "rev-vdW-DF2 against r²SCAN+rVV10": {"on_each_pair's_order": {"agree": 9, "disagree": 0, "too_close_to_tell": 1}, "mean_difference": -0.088, "mean_absolute_difference_as_percent_of_the_mean_size": 3.2}, "RPBE against r²SCAN+rVV10": {"on_each_pair's_order": {"agree": 9, "disagree": 1}, "mean_difference": -1.54, "mean_absolute_difference_as_percent_of_the_mean_size": 21.8}}}, {"quantity": "the reaction energy, to the product in the gas, in eV", "methods_and_checks": ["Plane-wave PAW DFT on slabs in the DFT code, with no zero-point terms. A learned potential proposed the structures, r²SCAN+rVV10 converged them, and any other method is a single point on those. This sort of step hasn't been checked against measurements. In a related check of 14 measured bonds of H, O, Cl and I atoms to metals, r²SCAN+rVV10 overbound by a mean 12% (28% in the four with a halogen), where RPBE erred by 5%. RPBE has no dispersion term, so can put a state that dispersion binds, as it does a large adsorbed molecule, far too high. The methods' agreement is therefore also counted without it."], "agreement": {"margin": 0.03, "all methods but RPBE": {"on_each_pair's_order": {"agree": 9, "disagree": 1}}, "all methods": {"on_each_pair's_order": {"agree": 8, "disagree": 1, "too_close_to_tell": 1}}, "rev-vdW-DF2 against r²SCAN+rVV10": {"on_each_pair's_order": {"agree": 9, "disagree": 1}, "mean_difference": -0.14, "mean_absolute_difference_as_percent_of_the_mean_size": 2.6}, "RPBE against r²SCAN+rVV10": {"on_each_pair's_order": {"agree": 8, "disagree": 1, "too_close_to_tell": 1}, "mean_difference": -1.5, "mean_absolute_difference_as_percent_of_the_mean_size": 21.7}}}]}